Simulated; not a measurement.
{"material": "amorphous Nb₅₃Ba₂₇Si₂₀ oxide", "family": "optical oxide films and glasses", "design": {"base": "Nb", "second": "Si", "second_percent": 20, "third": "Ba", "third_percent": 27, "fourth": null, "fourth_percent": 0}, "nominal_atomic_percent": {"Ba": 9.02, "Nb": 17.7, "O": 66.61, "Si": 6.68}, "method": "One cell of this glass, which learned potentials quenched from the melt and DFT then relaxed. One cell's values scatter about the glass's. Springs kept the hot anions from pairing. So fast a quench leaves more disorder than a real glass has, and the composition may really crystallise or unmix. VASP then calculated the cells in r²SCAN+rVV10 at one k-point, without spin. A cell counts as relaxed if no force is over 0.15 eV/Å. A learned potential proposes how the ions follow a strain or a field, and directions in which it slides are pinned. That can leave one cell's modulus a fifth too high. The moduli are Voigt's averages, an upper bound. Neighbours are counted within 1.32 times the cation's usual distance to its three nearest anions, and their means are over the cations. The mean bond length averages each kind of bond's median. The formation energy is from the elements' crystals and molecules, whose runs had their own cutoff and k-meshes, with no correction. The electrons' responses are plain r²SCAN's. The spectrum is of independent electrons on a finer mesh, with the empty bands raised by HSE06's shift. Tauc's line is fitted where α is 30,000 to 200,000 per cm, and no gap is given where it ends well below the cells' lowest transitions. The index is at 633 nm, from ε∞ in a finite field, with that spectrum's dispersion.", "check_against_measurements": {"summary": "Against measurements on dense films and bulk glasses of oxides and oxynitrides, this method's mean error, and its root-mean-square error in a change, were: density 1% low and 5% (45 cases); Young's modulus 18% low and 21% (29 cases); index 1% high and 3% (34 cases); dielectric constant κ 3% low and 37% (76 cases); Tauc gap 13% low and 23% (31 cases, and 1 with no value). Over amorphous materials of all sorts, they were 1% high and 2% for 50 bond lengths, and 1% high and 13% for 53 coordination numbers. No formation energy or thermal conductivity was compared.", "properties": {"density": {"bar": "met", "least_change_taken_as_resolved": "12%"}, "Young's modulus": {"bar": "missed, with an error in a change of 21% (23% among films), against a bar of 11% and 64% for predicting no change", "least_change_taken_as_resolved": "26%"}, "refractive index": {"bar": "missed, with an error in a change of 4.1% among films, against a bar of 3.5% and 19% for predicting no change", "least_change_taken_as_resolved": "7%"}, "dielectric constant κ": {"bar": "missed, with an error in a change of 37% (45% among films), against a bar of 15% and 90% for predicting no change", "least_change_taken_as_resolved": "57%"}, "Tauc gap": {"bar": "missed, with an error in a change of 23%, against a bar of 9% and 39% for predicting no change", "least_change_taken_as_resolved": "26%"}, "mean bond length": {"bar": "missed, with an error in a change of 2.7% among films, against a bar of 2% and 22% for predicting no change", "least_change_taken_as_resolved": "4%"}, "mean coordination number": {"bar": "missed, with an error in a change of 13% (15% among films), against a bar of 10% and 69% for predicting no change", "least_change_taken_as_resolved": "17%"}}}, "atoms_in_the_cell": {"Ba": 9, "Nb": 18, "O": 68, "Si": 7}, "density_g_per_cm3": 4.556, "youngs_modulus_gpa": 66.166, "mean_coordination": 5.824, "mean_bond_length_angstrom": 2.227, "formation_energy_ev_per_atom": -3.055, "bulk_modulus_gpa": 56.07, "shear_modulus_gpa": 25.384, "failures": [], "structure_from_the_learned_potential": {"cubic_cell_side_angstrom": 11.585, "positions_angstrom": {"Ba": [[1.92, 7.014, 6.799], [5.023, 8.951, 0.599], [7.605, 6.233, 2.262], [1.066, 11.113, 7.495], [11.235, 1.071, 3.286], [3.545, 10.952, 4.131], [7.323, 1.204, 0.62], [11.062, 1.897, 10.165], [6.926, 2.516, 8.125]], "Nb": [[1.359, 10.146, 0.288], [8.167, 10.463, 3.108], [10.613, 4.447, 1.436], [4.137, 4.917, 0.451], [4.491, 7.138, 4.256], [3.089, 4.02, 8.957], [6.962, 10.555, 8.732], [9.891, 9.885, 10.191], [5.765, 6.462, 9.266], [5.268, 3.201, 3.492], [3.582, 2.654, 6.118], [6.971, 5.991, 6.038], [1.679, 4.615, 3.978], [10.687, 8.305, 1.838], [2.933, 1.387, 1.01], [8.726, 3.689, 4.741], [1.306, 6.645, 10.993], [0.22, 3.677, 6.587]], "O": [[6.131, 10.779, 10.61], [3.029, 3.247, 0.892], [0.009, 7.121, 9.6], [0.992, 10.642, 4.865], [7.111, 5.129, 9.857], [6.979, 6.819, 7.802], [10.001, 10.438, 4.293], [8.533, 8.848, 6.339], [1.948, 2.835, 9.549], [0.026, 8.489, 3.499], [2.892, 1.016, 6.17], [8.826, 0.431, 2.451], [1.474, 0.716, 0.07], [2.732, 6.064, 0.715], [10.325, 9.693, 8.21], [5.123, 1.788, 2.403], [4.861, 8.276, 9.377], [4.419, 3.976, 10.383], [3.557, 10.606, 9.894], [0.062, 10.359, 1.538], [9.924, 7.075, 7.635], [10.069, 4.097, 6.072], [0.284, 10.387, 10.237], [2.984, 10.522, 1.191], [5.094, 4.65, 2.059], [2.353, 5.729, 9.613], [8.9, 8.774, 2.462], [6.724, 10.46, 1.982], [5.416, 0.467, 8.689], [5.295, 6.346, 11.267], [8.085, 9.261, 9.518], [4.356, 2.917, 7.83], [9.896, 8.7, 0.006], [10.342, 6.541, 1.914], [5.282, 7.611, 2.705], [2.521, 8.472, 10.65], [7.403, 4.167, 6.278], [8.973, 1.97, 4.847], [8.867, 4.847, 0.394], [8.121, 0.192, 8.235], [0.767, 4.444, 2.412], [2.605, 9.075, 8.001], [7.074, 3.686, 3.539], [9.686, 5.161, 9.498], [4.477, 1.09, 11.28], [0.188, 5.286, 11.569], [5.337, 5.547, 5.119], [9.352, 11.471, 10.815], [8.469, 2.907, 10.234], [3.592, 8.49, 5.043], [6.279, 7.88, 5.33], [3.414, 3.582, 4.269], [2.363, 1.174, 2.71], [0.977, 2.963, 4.932], [7.054, 10.355, 4.724], [0.785, 8.107, 0.679], [2.934, 6.11, 3.836], [0.024, 2.143, 7.513], [0.156, 5.15, 7.928], [0.647, 5.475, 5.178], [4.602, 5.638, 8.222], [9.693, 4.172, 3.115], [6.218, 9.786, 7.156], [10.684, 2.72, 0.976], [5.282, 2.316, 5.27], [2.343, 4.077, 6.957], [8.285, 6.083, 4.805], [11.201, 8.734, 6.044]], "Si": [[8.508, 4.501, 10.417], [4.799, 0.049, 10.113], [3.378, 9.035, 9.37], [7.024, 9.227, 5.87], [9.938, 8.603, 7.085], [10.692, 6.112, 8.691], [11.348, 9.629, 4.638]]}}, "structure_relaxed_by_dft": {"cubic_cell_side_angstrom": 11.519, "positions_angstrom": {"Ba": [[1.998, 6.913, 6.925], [4.895, 8.976, 0.688], [7.414, 6.166, 2.126], [1.157, 10.983, 7.446], [11.226, 1.227, 3.311], [3.692, 11.046, 4.103], [7.313, 1.322, 0.486], [11.052, 1.869, 10.006], [6.946, 2.042, 7.489]], "Nb": [[1.19, 10.265, 0.421], [8.162, 10.583, 3.095], [10.482, 4.388, 1.395], [3.991, 4.923, 0.285], [4.482, 7.222, 4.328], [3.266, 3.754, 8.964], [6.805, 10.256, 8.814], [9.759, 9.809, 10.14], [5.755, 6.527, 9.242], [5.14, 3.143, 3.298], [3.415, 2.704, 5.949], [6.965, 6.013, 5.998], [1.675, 4.756, 4.011], [10.56, 8.211, 1.824], [2.895, 1.487, 1.027], [8.548, 3.667, 4.685], [1.397, 6.622, 11.062], [0.276, 3.548, 6.622]], "O": [[6.042, 10.773, 10.651], [2.828, 3.312, 0.796], [0.352, 6.94, 9.36], [1.07, 10.68, 4.723], [6.993, 5.185, 9.861], [6.947, 6.83, 7.728], [9.985, 10.493, 4.273], [8.589, 8.696, 6.228], [2.226, 2.386, 9.353], [0.005, 8.469, 3.454], [2.896, 1.024, 6.188], [8.782, 0.636, 2.439], [1.383, 0.766, 0.15], [2.667, 6.139, 0.933], [10.23, 9.534, 8.21], [4.971, 1.746, 2.151], [5.067, 8.463, 9.32], [4.624, 3.787, 10.346], [3.456, 10.46, 10.018], [11.39, 10.438, 1.621], [10.13, 6.953, 7.436], [10.206, 3.676, 5.664], [0.245, 10.314, 10.216], [2.858, 10.483, 1.306], [4.977, 4.591, 1.852], [2.457, 5.206, 10.069], [8.868, 8.885, 2.402], [6.659, 10.528, 2.048], [5.255, 0.285, 8.593], [5.127, 6.403, 11.169], [7.942, 9.01, 9.654], [4.467, 3.007, 7.546], [9.89, 8.554, 11.476], [10.094, 6.47, 1.972], [5.189, 7.549, 2.7], [2.695, 8.053, 10.385], [7.481, 4.245, 6.374], [8.245, 1.965, 5.032], [8.721, 4.611, 0.363], [8.065, 11.417, 8.378], [0.624, 4.475, 2.55], [2.783, 9.057, 7.883], [6.889, 3.732, 3.436], [9.486, 5.617, 9.629], [4.337, 1.135, 11.167], [0.068, 5.404, 0.07], [5.238, 5.645, 5.313], [9.289, 11.389, 10.844], [8.549, 3.009, 9.769], [3.709, 8.641, 5.092], [6.396, 7.886, 5.144], [3.475, 3.815, 4.147], [2.363, 1.332, 2.756], [1.398, 2.975, 5.045], [7.135, 10.442, 4.773], [0.8, 8.175, 0.682], [2.804, 6.305, 4.018], [0.062, 1.925, 7.375], [11.366, 4.702, 8.113], [0.627, 5.404, 5.343], [4.413, 5.79, 8.341], [9.518, 3.877, 2.999], [6.244, 9.64, 7.092], [10.777, 2.709, 0.863], [5.076, 2.161, 4.998], [2.296, 4.087, 7.107], [8.206, 5.91, 4.623], [11.264, 8.831, 6.005]], "Si": [[8.435, 4.533, 10.249], [4.687, 0.034, 10.077], [3.469, 8.962, 9.296], [7.1, 9.206, 5.8], [9.994, 8.511, 6.989], [10.683, 6.059, 8.685], [11.351, 9.672, 4.553]]}}, "run_times": ["melt and quench on the learned potential PET-MAD-S 1.6 (with VASP's single points, to correct its pressure), 6 runs (99 to 104 atoms): 8,626 to 9,340 s each on 4 vCPUs (AMD EPYC).", "r²SCAN+rVV10 relaxation in VASP, 6 runs (99 to 104 atoms): 611 to 2,366 s each on 16 vCPUs (AMD EPYC, Intel Xeon).", "r²SCAN response to a field in VASP, 4 runs (99 to 102 atoms): 2,970 to 4,806 s each on 16 vCPUs (AMD EPYC, Intel Xeon).", "r²SCAN+rVV10 force constants in VASP, 4 runs (99 to 102 atoms): 629 to 920 s each on 16 vCPUs (AMD EPYC, Intel Xeon).", "r²SCAN+rVV10 elastic constants in VASP, 6 runs (99 to 104 atoms): 1,049 to 2,168 s each on 16 vCPUs (AMD EPYC, Intel Xeon).", "HSE06 levels in VASP, 4 runs (99 to 102 atoms): 397 to 1,471 s each on 16 vCPUs (AMD EPYC, Intel Xeon).", "r²SCAN optical spectrum in VASP, 4 runs (99 to 102 atoms): 1,097 to 1,396 s each on 16 vCPUs (AMD EPYC)."]}